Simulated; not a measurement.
{"formula": "Sm4Pd4Si3", "space_group": "C2/c", "property": "orbital make-up of the electronic states", "method": {"name": "r²SCAN, with Löwdin's projections of the states", "program": "our DFT code", "known_error": "In our tests on 61 crystals, our DFT code and VASP agreed within 0.05 eV on a centre and 1 point on a share nine times in ten, but another choice of orbitals often changes a share by 10 to 60% of itself, and typically moves a centre by 0.1 eV, or by 0.3 for an early metal's d and 0.7 for a metal's p."}, "notes": ["Our DFT code projects the states on free atoms' orbitals, made orthogonal by Löwdin's method, and our own script averages over energy, so counts and shares are approximate.", "A shell's centre is the mean energy of the middle 80% of its filled states, over all its element's atoms, and its marks are the means around their 10% and 90% points. Its count includes its share of the bonds, so a formally empty shell has one too.", "Energies are from the Fermi level, and states are counted down to −12 eV, or −17 for Sm 5d and Si 3p. A shell may have gaps between its marks, so its centre is a mean and needn't be a level. Weight in a distant band can pull a mark far out, and the centre too.", "Densities of states are of both spins, and are converged to about 5%, except beside narrow peaks and in dips. Those at the Fermi level are averaged over about 0.1 eV, so beside a steep edge they take in its tail.", "The rest of the states lies in shells that aren't named, such as most elements' outer s, or in no orbital, as between the atoms. Most metals' empty p shells aren't projected on, so their neighbours' counts and shares take in part of that weight.", "The d shell of Sm is wide enough to take in part of the neighbours' states, so its weight in the filled states and at the Fermi level can be too high.", "The remaining notes are on the crystal's structure and ground state.", "Sm is calculated as trivalent, with its 4f electrons held in the core, so their moment and levels are left out. Its PAW file is pslibrary's, regenerated with an added f projector that was set by agreement with VASP."], "values": {"filled_shells": {"Sm 5d": {"electrons_per_atom": 2.1, "centre_eV": -2.59, "lower_mark_eV": -6.3, "upper_mark_eV": -0.4}, "Pd 4d": {"electrons_per_atom": 9.2, "centre_eV": -3.81, "lower_mark_eV": -4.9, "upper_mark_eV": -2.4}, "Si 3p": {"electrons_per_atom": 3.0, "centre_eV": -2.91, "lower_mark_eV": -5.2, "upper_mark_eV": -0.6}}, "states_at_the_fermi_level_per_eV_per_atom": 0.5, "mean_states_per_eV_per_atom_in_ranges_from_the_fermi_level": {"−1.5 to 0 eV": 0.5, "−0.3 to 0 eV": 0.5, "0 to 0.3 eV": 0.65, "0 to 1.5 eV": 0.69}, "shares_at_the_fermi_level_percent": {"Sm 5d": 55, "Si 3p": 18, "Pd 4d": 13, "the rest": 14}, "states_at_the_fermi_level_per_eV_per_atom_of_its_element": {"Sm 5d": 0.76, "Pd 4d": 0.18, "Si 3p": 0.33}}, "structure": {"cell": {"a": 21.11, "b": 5.552, "c": 7.964, "beta": 108.95}, "sites": [["Sm", "8f", 0.0674, 0.1355, 0.1666], ["Sm", "8f", 0.1701, 0.3768, 0.8933], ["Pd", "8f", 0.0661, 0.3692, 0.5144], ["Pd", "8f", 0.2238, 0.1381, 0.3004], ["Si", "4e", 0, 0.6574, 0.25], ["Si", "8f", 0.1714, 0.1233, 0.5479]], "relaxed_in": "r²SCAN", "starting_structure": "a calculated one from the Materials Project"}, "ground_state": {"method": "r²SCAN", "program": "our DFT code", "energy_above_hull_meV_per_atom": 49, "magnetic_order_without_4f_moments": "none"}, "notes_on_the_results": {"notes": ["Within 1.5 eV of the Fermi level the density of states, per eV and atom and averaged over about 0.1 eV, is highest (0.88) at +0.40 eV. It stays above half of that from −0.38 to +1.43 eV. Within 1.5 eV of the Fermi level it is lowest (0.35) at the upper end of that range."]}, "run_times": {"this_property": ["Our DFT code, r²SCAN single point with density of states (22 atoms, 245 k-points, 1,296-point k-mesh for the density of states): 3.8 min on 16 vCPUs (AMD EPYC)."]}}